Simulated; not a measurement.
{"film": "amorphous In–Ga oxide (In:Ga = 1:1)", "defect": "one added H", "method": "Plane-wave PAW DFT in VASP 6.6.1, with the potentials In_d, Ga_d_GW, Zn, O and H, at 450 eV, in a periodic amorphous cell of about 72 metal atoms, made self-consistent at the one k-point (¼, ¼, ¼). Each run begins with a rough one in PBEsol, which in a charged cell gives a BRMIX warning, as it starts from neutral atoms. Every run is a single point at a structure that r²SCAN relaxed in our DFT code, in a cell that a learned potential had quenched. A defect's structure is a minimum from a search about one site. It needn't be the lowest there, nor its charge the stable one. The cell has one defect for about 100 O, and a uniform background cancels any charge. Its O are matched to the perfect film's by the least movement, which also names any vacant site, and a distance from the defect is from the nearest of that site and its H. r²SCAN and LAK are meta-GGAs, and HSE06 is a screened hybrid. A shift is a core electron's binding energy, as XPS sees it, less its element's mean in the perfect cell. An initial-state shift has no hole, and is that of the depth of r²SCAN's 1s level, for the metals too. A shift with the hole comes from the cost in total energy of taking an electron from one atom's O 1s, In 3d, Ga 2p or Zn 2p shell and out of the cell, while the valence electrons relax, without spin, and the atoms and the other core electrons are held. That cost less the 1s level's depth is set against its mean over eight O, or two atoms of that metal, drawn at random from the perfect cell, and the difference is added to the initial-state shift. A defect's cell is aligned with the perfect one on the levels of the half of the atoms that lie furthest from the defect. The atoms described are any hydroxyl's O, the nearest metal to any H on metal and, where electrons are trapped, the nearby metal or pair of metals whose spheres gain most s electrons in r²SCAN. Beside an H, those must also match the metals that hold the electrons in our DFT code. If that leaves no O or no metal, the most changed one is added, which is that within 4 Å whose 1s level the defect moves most, up or down. In, Ga and Zn count as bonded to O within 2.65, 2.35 and 2.5 Å, and to H within 2.45, 2.2 and 2.25, and H to O within 1.3.", "film's_making": "The film is modelled by 8 cubic, periodic and stoichiometric cells of 180 atoms, with no surface and no hydrogen of their own. A learned potential cooled each from a melt, at 10 K/ps from 1,900 to 700 K, at no pressure. r²SCAN relaxed the cells to zero pressure, though a cube keeps a shear stress of about 1 GPa, and aged them: it put a vacancy (neutral, and +2) or a proton at each O, or a hydride beside each metal atom, relaxed, undid that and relaxed again, and kept any form that was over 0.04 eV lower with no O–O or metal–metal bond. A wider search can still find lower ones. A sputtered or ALD film isn't made so, and its structure may differ.", "known_errors": "An initial-state shift can have the wrong sign beside a defect: in our first 450 or so defects, r²SCAN's hole added 0.4 to 1.0 eV at a hydroxyl, and took 0.3 to 1.0 eV from a metal with trapped electrons, 0.2 ± 0.1 from a hydride's metal and 0.1 ± 0.2 from an O beside a vacancy. Beside a charged defect that was alone, with no free carriers, the shifts would be roughly 0.2 eV higher for each positive charge and lower for each negative one, which can be 100% of them, and that isn't added. The few drawn atoms leave the zero of the shifts with a hole unsure by about 0.04 eV, or 8% of a shift of 0.5 eV. In five defects' cells, a cutoff of 600 eV or four k-points moved r²SCAN's shifts by at most 0.01 eV, or 2% of their mean size. Between gases, such shifts were within about 5% of those of PySCF with all electrons, though each metal had only two or three gases. No larger cell was tried, and no second code has repeated a film.", "lab_check": "Against hydroxyls' measured O 1s shifts in eight crystalline hydroxides and oxyhydroxides, r²SCAN's were 14% (0.16 eV) off on average, mostly too small, which passes our bar of 25%. LAK's and HSE06's were 12% off. In amorphous InGaZnO₄, ZnGa₂O₄ and ZnAl₂O₄, seven separations of O 1s from a metal's line, less the same in that metal's own oxide, were 92% (0.23 eV) off in r²SCAN, which misses that bar, though the sources themselves scatter by 0.1 to 0.3 eV. The shifts of metal–metal bonds in GaSe and InSe had the right sign and were 33% too small, but are too few for a test. No shift at a vacancy or a hydride was checked.", "series": "XPS shifts: added H atoms in amorphous In–Ga oxide (In:Ga = 1:1)", "cell": {"name": "cell 2, site 105", "atoms_with_no_defect": "In36 Ga36 O108", "side_Å": 13.21, "film's_density_g/cm³": 6.02}, "charge": "−1", "hydrogen_is": "a hydroxyl", "atoms_within_4_Å_of_the_defect_or_described_below,_by_their_numbers_in_this_cell,_xyz_in_Å": "H 180: 0.00 0.00 0.00; O 167: -0.73 -0.08 0.64; O 166: 1.93 -0.45 0.64; O 105: 0.44 -0.83 -2.02; Ga 39: -1.99 1.31 0.49; In 13: 0.62 -0.77 2.37; O 178: 1.49 1.87 -1.02; In 1: -1.32 -2.40 0.03; Ga 65: 1.00 0.86 -2.49; Ga 71: 2.69 1.18 0.22; O 90: -0.04 -2.63 1.57; O 96: -1.45 2.78 -0.55; O 163: -2.28 -1.84 -1.68; O 153: -0.72 1.21 -3.08; In 23: -1.43 -0.73 -3.20; O 109: -3.56 0.54 -0.11; In 4: 3.08 -1.87 -0.38; O 131: -2.28 2.19 2.07; O 94: -3.03 -2.11 1.16; In 24: 0.91 2.82 2.51; In 7: 0.51 3.78 -0.77; Ga 52: 1.25 -2.24 -2.98", "about_this_form": ["This form is a minimum in r²SCAN, but not in HSE06. Relaxing it in HSE06 in our DFT code led to another structure, with a move of 0.6 Å. All values here, HSE06's included, are at r²SCAN's structure.", "Its H is bonded as at charge +1, and metals nearby trap the two further electrons. Except in Ga-rich films with no In, such forms nearly always lie over their site's form at +1 in HSE06, even with the Fermi level at the conduction edge.", "The film doesn't go back once this defect is undone, so its changes include a lasting rearrangement."], "atoms": [{"line": "O 1s of atom 167", "is": "a hydroxyl's O", "neighbours_(and_how_many_O_each_metal_has)": "Ga at 1.89 Å (4 O), In at 2.30 Å (6 O), In at 2.46 Å (5 O); H at 0.980 Å", "from_the_defect_Å": 0.98, "in_the_perfect_film": "Ga at 1.85 Å (5 O), In at 2.05 Å (5 O), In at 2.19 Å (6 O)", "moved_from_there_Å": 0.33, "initial-state_shift_in_r²SCAN_eV": 1.6, "of_which_the_change_from_the_perfect_film_eV": 1.76, "shift_with_the_hole_eV": {"r²SCAN": 2.22, "LAK": 2.34, "HSE06": 2.24}}, {"line": "In 3d of atom 24", "is": "a metal with a share of the trapped electrons", "neighbours": "O at 2.24, 2.30, 2.51 and 2.54 Å; nearest metal Ga at 3.23 Å", "from_the_defect_Å": 3.88, "in_the_perfect_film": "O at 2.09, 2.11, 2.12, 2.18 and 2.31 Å; nearest metal Ga at 3.10 Å", "moved_from_there_Å": 0.84, "s_electrons_gained_in_r²SCAN": 0.3, "initial-state_shift_in_r²SCAN_eV": 0.49, "of_which_the_change_from_the_perfect_film_eV": -0.14, "shift_with_the_hole_eV": {"r²SCAN": -0.23, "LAK": -0.17, "HSE06": -0.3}}], "other_atoms_within_4_Å": {"columns": "the atom (and its neighbours), its distance from the defect in Å, its initial-state shift in r²SCAN, and the change in that from the perfect film, in eV", "rows": ["O 166 (In2Ga, was InGa2) 2.09 -0.02 -0.51", "O 105 (InGa2, was In2Ga2) 2.22 -0.41 -0.32", "Ga 39 (4 O, was 5 O) 2.43 0.24 0.11", "In 13 (6 O, was 5 O) 2.57 0.13 0.21", "O 178 (InGa2) 2.60 0.45 0.03", "In 1 (5 O, was 6 O) 2.74 -0.18 0.33", "Ga 65 (4 O) 2.82 -0.18 0.00", "Ga 71 (4 O) 2.94 0.13 -0.20", "O 90 (In2Ga) 3.06 0.43 0.60", "O 96 (In3Ga) 3.19 0.19 0.06", "O 163 (In4, was In3Ga) 3.38 -0.32 -0.05", "O 153 (In2Ga) 3.38 -0.22 0.26", "In 23 (5 O) 3.58 -0.37 -0.16", "O 109 (InGa2, was In2Ga2) 3.60 0.39 0.41", "In 4 (4 O, was 6 O) 3.62 0.12 0.53", "O 131 (In2Ga, was In3Ga) 3.78 -0.37 -0.53", "O 94 (In3) 3.87 -0.42 0.26", "In 7 (5 O, was 6 O) 3.89 0.23 -0.23", "Ga 52 (5 O) 3.93 -0.62 0.06"]}, "initial-state_shifts_in_r²SCAN_of_the_cell's_107_O_other_than_a_hydroxyl's": {"mean_change_from_the_perfect_film_of_the_10_within_4_Å_eV": 0.02, "greatest_eV": {"here": 0.88, "at_the_same_sites_in_the_perfect_film": 1.05}, "number_over_+0.8_eV": {"here": 2, "at_the_same_sites_in_the_perfect_film": 2}}, "rough_addition_to_the_shifts_beside_the_defect_if_it_were_alone,_with_no_background_or_free_carriers,_as_a_point_charge_in_the_film's_calculated_static_permittivity_eV": -0.2, "mean_seconds_for_one_hole_on_16_vCPUs,_with_the_last_two_starting_from_r²SCAN's_orbitals": {"the start in PBEsol": 274, "r²SCAN": 404, "LAK": 582, "HSE06": 3112}, "run_times": ["r²SCAN ground state, with core levels and field gradients, in VASP, 2 runs (180 to 181 atoms): 407 to 670 s each on 16 vCPUs (AMD EPYC).", "single points with a core hole in r²SCAN, then LAK, then HSE06, in VASP, 2 runs (181 atoms): 3,475 to 5,275 s each on 16 vCPUs (AMD EPYC).", "LAK ground state, with core levels and field gradients, in VASP (181 atoms): 1,148 s on 16 vCPUs (AMD EPYC).", "HSE06 ground state, with core levels and field gradients, in VASP (181 atoms): 3,208 s on 16 vCPUs (AMD EPYC)."]}